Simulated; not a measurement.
{"formula": "Ba2MgSi2O7", "space_group": "C2/c", "property": "point defect", "of": {"defect": "Si on Mg's site"}, "method": {"name": "HSE06 supercell at one k-point, with the atoms held where r²SCAN left them after a search in PBEsol, and corrected for its size", "program": "VASP 6.6.1, with our DFT code for the band gap and the permittivities, and pydefect 0.10.1 for the correction"}, "notes": ["Charges from +2 to −2 were calculated, in a supercell of 72 atoms whose images lie 9.6 Å apart. There, at one mean-value k-point, away from Γ, VASP relaxed 20 defect structures with PBEsol, and then, with r²SCAN, the best at each charge that the defect held. A relaxation stops, often at its first step in the second functional, once it is predicted to gain under 4 meV more in the first or 8 meV in the second, and that gain is counted. One that runs out of steps may have up to 50 meV left. The size correction (after Kumagai and Oba) uses a static permittivity of 7.3 to 9.7 by axis.", "Only the nearest neighbours are listed, so longer bonds may be left out.", "The remaining notes are on the crystal's structure and ground state.", "The gap in r²SCAN is typically 20 to 30% too narrow, by our tests."], "caution": "Some of these results are doubtful; see the notes after them.", "structure": {"cell": {"a": 8.429, "b": 10.739, "c": 8.463, "beta": 110.77}, "sites": [["Ba", "8f", 0.2264, 0.0437, 0.4742], ["Mg", "4e", 0, 0.7417, 0.25], ["Si", "8f", 0.1145, 0.2835, 0.1367], ["O", "4e", 0, 0.3343, 0.25], ["O", "8f", 0.0291, 0.3523, 0.9551], ["O", "8f", 0.1105, 0.1337, 0.132], ["O", "8f", 0.1983, 0.1567, 0.7673]], "relaxed_in": "r²SCAN", "starting_structure": "a calculated one from the Materials Project"}, "values": {"host_band_gap_eV": 6.25, "stable_charges": [2, 0], "transition_levels": [{"charges": "+2/0", "above_valence_band_eV": 4.8, "below_conduction_band_eV": 1.46}]}, "ground_state": {"method": "r²SCAN", "program": "our DFT code", "energy_above_hull_meV_per_atom": 0, "magnetic_order": "none"}, "notes_on_the_results": {"notes": ["VASP then ran HSE06 on five of the defect's structures and on the perfect cell, with the atoms held. Those are the states that were stable in r²SCAN or might become so, and the hybrid hasn't tested any other charge. The valence-band top is the perfect cell's highest level, moved by r²SCAN's step from its k-point to the true top, and the gap of 6.3 eV is HSE06's by our DFT code.", "As the Fermi level rises through the gap, the defect's charge goes from +2 to 0. (+2/0) lies 4.80 eV above the valence-band top and 1.46 eV below the conduction-band bottom. It takes more than one electron at once (negative U), and there the charge +1 lies 0.43 eV higher. No negative state was found to be stable in the gap (though the crossing (0/−2) lies only 0.04 eV inside the conduction band).", "Counting from the valence-band top, the study from r²SCAN's energies, in the same gap, has (+2/0) at 4.81 eV.", "At a charge of +2, it has 4 O at 1.65 Å, where Mg had 4 O at 1.95 Å. At a charge of 0, it has 4 O at 1.77 to 1.93 Å, where Mg had 4 O at 1.95 Å, and lies 0.5 Å off the site, and 4 O atoms have moved 0.6 to 0.8 Å off their sites.", "HSE06 often makes so wide a gap too narrow, by a few tenths of an eV or, in the widest, by over 2 eV, so levels may lie further from one edge or both than is given, and one just inside the true gap may be missed.", "Another form of this crystal is 1 meV per atom lower, so this one may be unstable to a distortion that this supercell can't hold."], "on_the_method": {"known_error": "This sort of defect wasn't checked systematically, but donors' levels deeper than 0.1 eV were 0.3 eV from measured ones on average, and anion vacancies' 0.5 eV."}}, "run_times": {"this_property": ["Our DFT code, r²SCAN single point (24 atoms, 30 k-points): 12 s on 4 vCPUs (AMD EPYC).", "Our DFT code, HSE06 single point with band energies (24 atoms, 18 k-points, bands at 1 k-point): 72 s on 16 vCPUs (AMD EPYC).", "Our DFT code, r²SCAN single point with band energies (24 atoms, 63 k-points, bands at 4 k-points): 9 s on 16 vCPUs (AMD EPYC).", "Our DFT code, r²SCAN DFPT Γ-point phonons, permittivity and Born charges with their ground state (24 atoms, 30 k-points, further k-points of its own for the field's response): 49 s on 16 vCPUs (AMD EPYC).", "pydefect, finite-size charge corrections, 22 runs: 2 to 3 s each on 4 vCPUs (AMD EPYC), summing to 47 s.", "Its runs, timed or not, include those on the perfect crystal, and the semilocal search for the defect's structures."]}}